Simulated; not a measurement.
{"formula": "Ag3Sn", "space_group": "Pmmn", "property": "lattice thermal conductivity", "of": {"temperature_K": 600}, "method": {"name": "the phonons' Boltzmann equation with three-phonon, four-phonon and isotope scattering but none by electrons, and wave-like tunnelling between branches, on forces from r²SCAN", "program": "The DFT code, phono3py 4.13 and FourPhonon 1.3, with our own scripts for the force constants", "known_error": "In our tests near 300 K, some in PBEsol, crystals that were too anharmonic for this method or had imaginary modes came out at 0.3 to 4 times the measured value."}, "notes": ["In r²SCAN the crystal has no gap, or one of under 0.1 eV. Heat that electrons carry, which is most of a good metal's, is left out, and so is their scattering of phonons. In our test, InAs, InSb and black phosphorus, whose calculated gaps are under 0.1 eV, came within 13% of their measured conductivities. Cu, TiC and θ-TaN came within 15% of the lattice's part in published calculations that have that scattering, but W was 4 times as high. Al was about 2 to 3.5 times as high as published even without it.", "The supercells' electrons are smeared by 0.2 eV, which weakens any anomaly that comes from the Fermi surface.", "Wavevectors q are in the reciprocal axes of the conventional cell.", "The values leave out spin–orbit coupling.", "The remaining notes are on the crystal's structure and ground state.", "r²SCAN puts grey tin, the reference for Sn, about 0.1 eV per atom too far below white tin, the metal (against the real difference in Mehl et al., arXiv:2010.07168). So a metal's formation energy can be about 0.1 eV too high for each Sn atom, as our fit to measured intermetallics also finds, with a wide scatter. That changes its energy above the hull only where elemental Sn is a competing phase."], "caution": "Some of these results are doubtful; see the notes after them.", "structure": {"origin_choice": 2, "cell": {"a": 4.802, "b": 6.005, "c": 5.22}, "sites": [["Ag", "2a", 0.25, 0.25, 0.1736], ["Ag", "4e", 0.25, 0.0004, 0.6623], ["Sn", "2b", 0.25, 0.75, 0.1676]], "relaxed_in": "r²SCAN", "starting_structure": "a measured one from the Crystallography Open Database"}, "values": {"conductivity_W_per_m_K": null}, "ground_state": {"method": "r²SCAN", "program": "dft", "energy_above_hull_meV_per_atom": 19, "magnetic_order": "none"}, "notes_on_the_results": {"notes": ["The conductivity isn't settled at 600 K, since in displacements as large as thermal motion's the cubic forces are 40.2% of the harmonic ones, and we trust this perturbation theory only up to 30%. The fitted force constants give no imaginary phonon.", "Its phonons' widths are on average 17.4% of their frequencies, counting none as over 100%, where we trust this perturbation theory only up to 8%. Without four-phonon scattering, whose calculated rates are unsure once they are so high, the mean width would be 11.3%. The solution itself came to 0.58 W/(m K), as a mean over directions. That and the figures below may be far off, and count as no values. In our tests, crystals that were too anharmonic mostly came out at 0.4 to 0.9 times their measured conductivities, but CuI at 4 times. The force constants were fitted to the forces in 140 randomly displaced supercells, without the long-range forces of Born charges, which need a gap.", "By direction, the solution came to 0.72 W/(m K) along a, 0.54 along b and 0.49 along c.", "The heat capacity is 2.19 MJ/(m³ K). In displacements as large as classical thermal motion's, the cubic forces are 40% of the harmonic ones. The strongest bonds set that figure, which says little of a loosely held atom. Over all the modes, most of which carry little heat, the phonons' widths are on average 17.4% of their frequencies, and would be 11.3% without four-phonon scattering. Four-phonon collisions make 31% of the scattering of those that carry the heat.", "Half of the heat is carried by phonons below 40 cm⁻¹, and nine tenths below 102, in a spectrum that reaches 154. Half is carried by free paths of over 2.4 nm, in modes that hold 1.5% of the heat capacity. Half is carried by phonons that are faster than 1.4 km/s, and half by those that live longer than 1.6 ps. These medians follow whichever modes still carry the heat, so more scattering can raise them.", "By frequency, in steps of 20 cm⁻¹ from zero, the shares of the heat are 19, 31, 20, 8, 11 and 8%, with 3% above 120. By branch, counted from the lowest at each wavevector, the first 6 carry 17, 21, 29, 2, 1 and 1%, and the other 18 together 28%.", "These are the 8 modes with the largest shares of the heat on this mesh of 1,287 wavevectors, each with its number of equivalent wavevectors, its frequency, speed and lifetime, and their joint share: branch 3 at q = (1/13, 0, 0), ×2, 19 cm⁻¹, 3.6 km/s, 15 ps, 3.5%; branch 3 at q = (1/13, 1/9, 1/11), ×8, 34 cm⁻¹, 3.3 km/s, 4.3 ps, 3.0%; branch 3 at q = (1/13, 1/9, 0), ×4, 28 cm⁻¹, 3.4 km/s, 6.7 ps, 2.8%; branch 3 at q = (1/13, 0, 1/11), ×4, 28 cm⁻¹, 3.4 km/s, 6.6 ps, 2.7%; branch 3 at q = (0, 1/9, 0), ×2, 21 cm⁻¹, 3.4 km/s, 10 ps, 2.5%; branch 3 at q = (0, 0, 1/11), ×2, 19 cm⁻¹, 3.3 km/s, 9.9 ps, 2.2%; branch 3 at q = (0, 1/9, 1/11), ×4, 28 cm⁻¹, 3.2 km/s, 5.3 ps, 2.0%; branch 2 at q = (1/13, 0, 0), ×2, 10 cm⁻¹, 1.8 km/s, 20 ps, 1.1%. The modes nearest Γ also stand for the longer waves that the mesh misses, so their shares, and those of the lowest frequencies, depend on the mesh. The four-phonon rates are sampled at random, so the lifetime and share of a mode that is scattered mostly that way can be far off.", "It would be 36% higher without four-phonon scattering, the same with one isotope of each element, and the same by relaxation times, which treat every collision as resisting the flow. Tunnelling between modes gives 34% of it, or 0.20 W/(m K), which is left out of the shares of the heat above. Tunnelling isn't calculated again for any figure in grains, with one isotope or without four-phonon scattering. Our own correction for the longest sound waves, which phono3py's mesh samples poorly, gives 7% of the conductivity. In grains of 100 nm, whose walls scatter every phonon, it is 0.55 W/(m K), or 95% as much.", "At 600 K its phonons are strongly damped. Heat then also shifts their frequencies, which is left out, and can change the value by a third or more.", "A separate calculation of its harmonic spectrum, by frozen waves, found no imaginary mode at its own wavevectors."]}, "run_times": {"this_property": ["Drawing of randomly displaced supercells: 1 s on 4 vCPUs (Intel Xeon).", "r²SCAN single point, 144 runs: from 10 s (24 atoms, 30 k-points) to 1.8 min (40 atoms, 32 k-points) on 16 vCPUs, summing to 71 min.", "phono3py and FourPhonon, phonon Boltzmann transport with three-phonon scattering and randomly sampled four-phonon processes, after a fit of force constants to given forces (8 atoms, 1,287 three-phonon q-points): 3.8 min on 16 vCPUs (AMD EPYC).", "Together these used 20 vCPU-hours."]}}